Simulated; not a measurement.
{"formula": "K2BaCe3O8", "space_group": "R3m", "property": "effective masses", "method": {"name": "r²SCAN without spin–orbit coupling or phonons, as the bare bands' conductivity masses, averaged over each edge's carriers at 300 K", "program": "The DFT code and BoltzTraP2 26.3.1"}, "notes": ["A carrier's mass is the harmonic mean over directions.", "The distance to the next band is the least at one k-point, among the states within 0.1 eV of the edge.", "A density-of-states mass gives the effective density of states at 300 K, and can lie under the conductivity mass where a band isn't parabolic.", "Values are capped at 50 mₑ. A heavier mass is only rough, and the interpolation's noise can make it far too light.", "Coordinates of k are in the reciprocal axes of the conventional cell.", "The remaining notes are on the crystal's structure and ground state.", "The gap in r²SCAN is typically 20 to 30% too narrow, by our tests."], "caution": "Some of these results are doubtful; see the notes after them.", "structure": {"cell": {"a": 7.176, "c": 18.325}, "sites": [["K", "3a", 0, 0, 0], ["K", "3a", 0, 0, 0.3793], ["Ba", "3a", 0, 0, 0.6154], ["Ce", "9b", 0.1677, 0.8323, 0.8321], ["O", "3a", 0, 0, 0.2277], ["O", "3a", 0, 0, 0.7681], ["O", "9b", 0.1443, 0.8557, 0.1085], ["O", "9b", 0.187, 0.813, 0.5601]], "relaxed_in": "r²SCAN", "starting_structure": "a calculated one from the Alexandria database"}, "values": {"electron_mass_mₑ": "over 50", "electron_masses_by_direction_mₑ": {"in the ab plane": 42, "along c": "over 50"}, "electron_density_of_states_mass_mₑ": 25, "effective_density_of_conduction_states_at_300_K_per_cm3": 3.1e+21, "conduction_bottom_at": "zone-boundary point k = (0, 0, 1.5)", "distance_to_the_next_conduction_band_eV": 0.01, "hole_mass_mₑ": 5.0, "hole_masses_by_direction_mₑ": {"in the ab plane": 3.6, "along c": 18}, "hole_density_of_states_mass_mₑ": 12, "effective_density_of_valence_states_at_300_K_per_cm3": 1e+21, "valence_top_at": "near k = (0.23, 0.38, 1)", "distance_to_the_next_valence_band_eV": 0.02}, "ground_state": {"method": "r²SCAN", "program": "dft", "energy_above_hull_meV_per_atom": 88, "magnetic_order": "none"}, "notes_on_the_results": {"notes": ["Electrons, whose edge lies at the zone-boundary point k = (0, 0, 1.5): 42.1 mₑ in the ab plane and 890 along c, with a harmonic mean of 62. Their density-of-states mass, with all bands and valleys, is 24.8 mₑ. At the edge's own wavevector, the next band lies 0.11 eV higher. Among the states within 0.1 eV of the edge, that vertical distance falls to about 0.01 eV.", "The conduction band may be cerium's 4f, which r²SCAN misplaces."], "on_the_method": {"known_error": "We have no test on bands as narrow as its electrons' and holes', whose masses depend strongly on the functional, and whose real carriers often hop as small polarons."}}, "run_times": {"this_property": ["r²SCAN single point with band energies, 3 runs (14 atoms, 50 k-points): from 16 s (bands at 28 k-points) to 23 s (bands at 32 k-points) on 4 vCPUs (Intel Xeon), summing to 57 s.", "r²SCAN single point with band energies, 3 runs (14 atoms, 50 k-points): from 22 s (bands at 175 k-points) to 50 s (bands at 320 k-points) on 16 vCPUs (Intel Xeon), summing to 1.9 min.", "BoltzTraP2, band interpolation and Boltzmann transport (14 atoms, 19 bands, 195 irreducible k-points): 11 s on 4 vCPUs (Intel Xeon).", "Together these used 34 vCPU-minutes."]}}